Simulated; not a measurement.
{"formula": "CaLaCu10", "space_group": "Pmmm", "property": "orbital make-up of the electronic states", "method": {"name": "r²SCAN, with Löwdin's projections of the states", "program": "our DFT code", "known_error": "In our tests on 61 crystals, our DFT code and VASP agreed within 0.05 eV on a centre and 1 point on a share nine times in ten, but another choice of orbitals often changes a share by 10 to 60% of itself, and typically moves a centre by 0.1 eV, or by 0.3 for an early metal's d and 0.7 for a metal's p."}, "notes": ["Our DFT code projects the states on free atoms' orbitals, made orthogonal by Löwdin's method, and our own script averages over energy, so counts and shares are approximate.", "A shell's centre is the mean energy of the middle 80% of its filled states, over all its element's atoms, and its marks are the means around their 10% and 90% points. Its count includes its share of the bonds, so a formally empty shell has one too.", "Energies are from the Fermi level, and states are counted down to −12 eV, or −17 for La 5d. A shell may have gaps between its marks, so its centre is a mean and needn't be a level. Weight in a distant band can pull a mark far out, and the centre too.", "Densities of states are of both spins, and are converged to about 5%, except beside narrow peaks and in dips. Those at the Fermi level are averaged over about 0.1 eV, so beside a steep edge they take in its tail.", "The empty d shell of Ca is projected on for the shares, and not for the counts.", "The d shells of Ca and La are wide enough to take in part of the neighbours' states, so their weight in the filled states and at the Fermi level can be too high.", "The f shell of La is empty in the free atom, so its count is mixed in from other states, and its weight in the filled states and at the Fermi level depends much on the projection."], "caution": "Some of these results are doubtful; see the notes after them.", "structure": {"cell": {"a": 4.028, "b": 5.106, "c": 8.813}, "sites": [["Ca", "1a", 0, 0, 0], ["La", "1g", 0, 0.5, 0.5], ["Cu", "1d", 0.5, 0, 0.5], ["Cu", "1f", 0.5, 0.5, 0], ["Cu", "2q", 0, 0, 0.3282], ["Cu", "2r", 0, 0.5, 0.1619], ["Cu", "4v", 0.5, 0.2497, 0.2476]], "relaxed_in": "r²SCAN", "starting_structure": "a calculated one from the Alexandria database"}, "values": {"filled_shells": {"La 5d": {"electrons_per_atom": 2.5, "centre_eV": -2.86, "lower_mark_eV": -5.7, "upper_mark_eV": -0.3}, "La 4f": {"electrons_per_atom": 0.2, "centre_eV": -2.53, "lower_mark_eV": -4.4, "upper_mark_eV": -0.3}, "Cu 3d": {"electrons_per_atom": 9.8, "centre_eV": -3.19, "lower_mark_eV": -4.3, "upper_mark_eV": -2.1}}, "states_at_the_fermi_level_per_eV_per_atom": 0.46, "mean_states_per_eV_per_atom_in_ranges_from_the_fermi_level": {"−1.5 to 0 eV": 0.34, "−0.3 to 0 eV": 0.42, "0 to 0.3 eV": 0.5, "0 to 1.5 eV": 0.48}, "shares_at_the_fermi_level_percent": {"Cu 3d": 22, "La 5d": 21, "Ca 3d": 8, "La 4f": 1, "the rest": 48}, "states_at_the_fermi_level_per_eV_per_atom_of_its_element": {"Ca 3d": 0.42, "La 5d": 1.16, "La 4f": 0.081, "Cu 3d": 0.12}}, "ground_state": {"method": "r²SCAN", "program": "our DFT code", "energy_above_hull_meV_per_atom": 0, "magnetic_order": "none"}, "notes_on_the_results": {"notes": ["Within 1.5 eV of the Fermi level the density of states, per eV and atom and averaged over about 0.1 eV, is highest (0.53) at +0.35 eV. Within 1.5 eV of the Fermi level it is lowest (0.27) at −0.85 eV.", "The rest of the states lies in shells that aren't named, such as most elements' outer s, or in no orbital, as between the atoms. At the Fermi level it is so large that the named shells are a poor description. Most metals' empty p shells aren't projected on, so their neighbours' counts and shares take in part of that weight."]}, "run_times": {"this_property": ["Our DFT code, r²SCAN single point with density of states, 2 runs (12 atoms, 252 k-points, 1,664-point k-mesh for the density of states): 33 to 82 s each on 16 vCPUs.", "Of these, the runs added for the analysis of the shells (methods run: r²SCAN) used 22 vCPU-minutes.", "Of these, the runs added for the analysis of the Fermi level (methods run: r²SCAN) used 8.8 vCPU-minutes.", "A calculation may also rest on runs that weren't added for it."]}}